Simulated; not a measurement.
{"formula": "Li3PuSe3", "space_group": "R-3", "property": "refractive index and optical absorption", "method": {"name": "r²SCAN by independent particles, moved to HSE06's gap, without excitons, local fields, phonons or spin–orbit coupling", "program": "dft", "known_error": "We have no test on magnets, and in our tests on 54 other crystals with direct gaps over 1.2 eV, it missed the refractive index measured below the gap by 3% on average."}, "notes": ["Spin–orbit coupling, which is left out, splits a partly filled f shell, and may change the gap and this spectrum markedly.", "The onsets share the error of HSE06's gap. We have no test on such magnets, and in our tests on four magnetic dioxides of actinides HSE06 missed the measured gap by 0.3 eV on average.", "The remaining notes are on the crystal's structure and ground state.", "A partly filled 5f shell has several states in r²SCAN, and a calculation can end in one that is up to 0.1 eV per atom above the lowest, with another gap and another ranking of the magnetic orders.", "r²SCAN puts the filled 5f levels of plutonium too high and the empty ones too low, so the real gap may be much wider than r²SCAN's.", "With spin–orbit coupling a gap in r²SCAN is usually too narrow, so it needn't be nearer the real one than the gap without.", "r²SCAN can choose the wrong magnetic order, or give one to a crystal that really has none."], "caution": "Some of these results are doubtful; see the notes after them.", "structure": {"cell": {"a": 7.39, "c": 20.487}, "sites": [["Li", "18f", 0.0086, 0.309, 0.1219], ["Pu", "6c", 0, 0, 0.3338], ["Se", "18f", 0.0037, 0.3609, 0.9157]], "relaxed_in": "r²SCAN", "starting_structure": "a calculated one from the Alexandria database"}, "values": {"refractive_index_at_long_wavelengths": 2.16, "electronic_permittivity": 4.67, "refractive_index_at_589_nm": 2.26, "refractive_index_at_589_nm_by_polarisation": {"across c": 2.27, "along c": 2.24}, "birefringence_at_long_wavelengths": 0.036, "birefringence_at_589_nm": 0.071, "abbe_number": null, "onset_of_direct_absorption_at_1_per_μm_eV": 2.68, "onset_above_band_gap_eV": 0.09, "onset_of_direct_absorption_at_10_per_μm_eV": 4.05, "direct_absorption_at_589_nm_per_μm": 0, "efficiency_of_an_ideal_solar_cell_0.5_μm_thick_by_direct_absorption_percent": 7.7}, "ground_state": {"method": "r²SCAN", "program": "dft", "energy_above_hull_meV_per_atom": 16, "magnetic_order": "antiferromagnetic"}, "notes_on_the_results": {"notes": ["Every transition is moved up by 1.64 eV, which makes the least direct gap 2.61 eV, as in HSE06. That is also its band gap, to within 0.02 eV.", "The transition across r²SCAN's least direct gap is forbidden or nearly so: its Kane energy 2|p|²/m is under 0.01 eV. The first transition at that point whose mean Kane energy is 1 eV or more lies 2.37 eV higher.", "Some polarisation reaches 1 per μm at 2.67 eV, and at 2.78 eV all of them do, a spread of 0.10 eV. By axis, it is first reached at 2.68 eV across c and 2.74 eV along c.", "Up to 10 eV, the mean ε₂, smoothed by 0.1 eV, has peaks of 0.57 at 2.8 eV, 3.1 at 4.7 eV and 7.5 at 8.7 eV.", "The mean index rises by 0.1146 from 656 to 486 nm, for an Abbe number of 11.0, which doesn't count, since the crystal absorbs at or near those wavelengths.", "Sunlight (AM1.5G) offers 5.2 mA/cm² above the band gap of 2.59 eV, of which a film 500 nm thick on a mirror, with no reflection at its front, absorbs 3.6. With only the radiative loss of a perfect absorber with that gap, a film's efficiency would be 7.7%. That is as uncertain as the absorption near the edge.", "The shift exceeds the gap that it corrects, so the strength of the absorption near the edge is uncertain. Where that absorption is strong, the index is uncertain too, even at long wavelengths. In a magnet one shift for all transitions is crude, and those within an ion's own shell, which colour many such crystals, are missing. Its magnetic order, with its orbitals, has less symmetry than the given structure, and so adds to any difference between polarisations. Domains, or warmth, would average that part out. With Pu, spin–orbit coupling could lower the edge by anything from almost nothing to about 1.2 eV, and no value from this spectrum is corrected for that. If p, d or f levels of Pu form a band edge, spin–orbit coupling mixes them, which can brighten a weak or forbidden transition, though not one that parity forbids, and can shrink the spread between polarisations. r²SCAN misplaces the f levels of Pu, so the transitions from or to them are unreliable.", "The order of its spins splits polarisations that the given structure makes alike, so the spread of the onsets is unsure, and the birefringence may owe something to that order.", "The remaining notes are on the crystal's structure and ground state.", "The ground state's moments on plutonium are the spins alone, without the orbital moments that spin–orbit coupling brings. The real moments on plutonium, and their order, may be quite different, or they may vanish.", "In its magnetic order, a distortion strains the crystal by up to 0.4%, which is averaged out in the structure that is given.", "The ground state's band edges weren't searched for again with spin–orbit coupling, so its gap with that may be too wide."]}, "run_times": {"this_property": ["HSE06 single point with band energies, 2 runs (28 atoms, 18 k-points, bands at 6 k-points, spin-polarised): 16 to 55 min each on 32 vCPUs.", "PBEsol+U single point, 2 runs (28 atoms, 4 k-points, spin-polarised): 31 s to 7.2 min each on 4 vCPUs (Intel Xeon).", "PBEsol+U search for the lowest filling of the orbitals (28 atoms, 4 k-points, spin-polarised, light settings): 11 min on 4 vCPUs (Intel Xeon).", "r²SCAN single point with independent-particle optics, 2 runs (28 atoms, 64 k-points, spin-polarised): 4.5 min (1 k-point for the optics, 89 empty bands) and 89 min (168 empty bands, k·p interpolation between the k-points) on 16 vCPUs (Intel Xeon).", "Together these used 64 vCPU-hours."]}}